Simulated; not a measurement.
{"material": "amorphous SiO₂/largely crystalline HfO₂ with an oxide layer of 50% Mg and 50% Sc, at 10.9×10¹⁴ cations/cm²", "family": "thinner and thicker dipole layers between amorphous silica and largely crystalline hafnia", "design": {"dopant": "Sc", "codopant": "Mg", "share": 50, "cations": 12}, "added_cations_1e14_per_cm2": {"Mg": 5.44, "Sc": 5.44}, "method": "Learned potentials made this structure. NEP89 quenched the two films, and PET-MAD relaxed them, and then, with every mass set to 25 u, melted the middle of the stack at 5000 K, held it at 3200 K for 4.5 ps, cooled it to 1400 K in 9 ps and then to 100 K, and relaxed it. r²SCAN at 500 eV (PAW, Γ point, dipole correction) then relaxed it for up to 12 steps, towards 0.12 eV/Å. Atoms tagged 0 stayed where the potentials put them, and those tagged 2 moved as one body. The undoped stacks' and crystalline oxides' values were calculated beforehand in the DFT code, with the same PAW files. A threshold shift is the vacuum step of a blank, which is the same stack with a layer of HfO₂, less this stack's. The blank's layer has as many cations as this one. What HSE06 adds to the blank is taken from a blank with eight. No cell was tested for whether bonds still join the silica to the hafnia.", "check_against_measurements": "At this dose the method failed its check. With La, Al and Y, mean shifts from the blank were 0.37 V off, where predicting no shift gives 0.29, though the three came out in the measured order. From the stack with no layer, which wasn't the check's zero, they were 0.20 V off. The measured values were interpolated or scaled from other doses, and the other elements and quantities are unchecked at this one. Measured with Mg alone, in other stacks: −0.2 V (Ritzenthaler et al., ICICDT 2015) and −0.5 V (Sato et al., VLSI Symposium 2008), both at unknown doses. Measured with Sc alone, in other stacks: −0.05 V for a whole film of its oxide, with fixed charge taken out (Adachi et al., ECS Transactions 11(4), 157, 2007).", "limits": "There is no silicon channel, gate metal or fixed charge, and the layer was put at the interface by hand. The potentials have no explicit long-range electrostatics. PET-MAD's energies favour large dipoles more than r²SCAN's do, so it probably exaggerates differences between layers. The slab's free faces can set its gap. The melt's height is fixed by an assumed volume for each oxide, which the added thickness mostly repeats.", "note": "This is one small glass. Its step scatters from glass to glass by 0.6 to 1.2 V, depending on the layer, so only the mean of many is a prediction. A state's shares are as the DFT code divides it among the atoms, and another division would give other shares.", "zero_of_the_shifts": "The blank only adds HfO₂ to HfO₂, which should shift nothing, yet its vacuum step lies 0.41 ± 0.05 V from that of the stack with no layer, for an unknown cause. So the zero of these shifts is unsure by about that much, and those from the blank were mostly more negative than the measured ones.", "threshold_shift_of_all_cells_V": {"mean": -0.558, "standard_error": 0.078, "cells": 127, "mean_from_the_stack_with_no_layer": -0.146}, "r2SCAN": {"vacuum_step_hafnia_less_silica_eV": -0.484, "slab_gap_eV": 3.932, "highest_filled_state_shares": {"O": 0.95, "Si": 0.0, "Hf": 0.05, "Mg": 0.0, "Sc": 0.0}, "lowest_empty_state_shares": {"O": 0.41, "Si": 0.07, "Hf": 0.04, "Mg": 0.07, "Sc": 0.42}, "threshold_shift_V": -1.463, "largest_force_left_eV_per_angstrom": 0.117, "dopants": {"Mg": {"effective_coordination_number": 4.31, "oxygen_bond_angstrom": 2.024, "share_of_its_oxygens_on_Si": 0.52, "share_of_its_oxygens_on_Hf": 0.65}, "Sc": {"effective_coordination_number": 5.17, "oxygen_bond_angstrom": 2.092, "share_of_its_oxygens_on_Si": 0.39, "share_of_its_oxygens_on_Hf": 0.68}}, "Si_O_Si_bridges": 40, "oxygens_on_one_Si": 16, "O_O_bonds": 0}, "structure_from_the_learned_potentials": {"cell_angstrom": [10.5, 10.5, 29.0], "elements": "O O O O O Si O Si O O O O Si O Si O Si O Si O O O O Si O Si Si Si O Si O O O Si O Si Si O Si Si O O Si O O Si O Si O O O O O O O Si Si O O O O Si O O O O O O Si O O Si O O O O Hf O Hf Hf Hf Hf O O O O O O O Hf O O O O O O Hf O Hf Hf O O O O O O Hf O O O O Hf O Hf O O O Hf O Hf O O O O Hf O O O O O Hf Hf Hf O O Hf Hf O O Hf O Hf Hf Hf Mg O O O Sc Mg Mg O O Mg O O Sc O Sc O O O O Mg Sc Sc O Mg O Sc O", "tags": "111010001010100110011111111010010001111111010010001100111010000001000010112111222221212221211121221211112122112121212222221122122212111112112112111111111111111111111111111", "positions_angstrom": [[3.616, 2.134, 9.606], [2.435, 7.819, 9.842], [0.031, 8.362, 14.905], [7.817, 4.798, 7.899], [9.062, 2.631, 14.666], [1.522, 1.25, 6.148], [5.402, 3.393, 7.642], [4.64, 0.647, 6.279], [2.433, 6.037, 11.726], [2.52, 8.545, 5.328], [3.918, 4.816, 9.636], [1.077, 5.396, 6.629], [4.242, 0.673, 9.256], [9.558, 6.74, 7.86], [8.636, 4.002, 6.742], [7.739, 10.112, 10.797], [1.125, 0.288, 12.272], [3.071, 0.876, 6.034], [10.462, 2.067, 8.501], [1.509, 9.256, 12.569], [5.971, 8.057, 11.135], [7.884, 6.974, 9.788], [1.953, 0.963, 11.11], [7.48, 5.008, 16.395], [9.507, 1.016, 9.342], [1.678, 1.002, 15.131], [6.219, 9.764, 11.321], [1.106, 8.886, 6.045], [5.91, 3.23, 14.581], [4.436, 5.568, 5.647], [0.708, 10.421, 5.585], [0.871, 2.846, 9.641], [4.964, 9.688, 5.645], [10.241, 6.297, 6.44], [1.336, 2.779, 5.542], [9.442, 4.106, 14.185], [3.438, 4.869, 11.177], [9.979, 0.489, 11.983], [2.218, 2.389, 10.413], [9.329, 10.365, 10.519], [2.876, 8.103, 16.42], [9.379, 4.921, 9.982], [2.011, 4.146, 6.175], [10.199, 9.041, 10.34], [1.316, 8.785, 7.672], [4.153, 4.334, 8.126], [2.588, 3.507, 11.529], [5.995, 3.208, 6.118], [0.04, 7.7, 5.662], [4.352, 5.691, 7.268], [10.096, 6.422, 12.074], [1.262, 1.322, 13.548], [7.597, 3.036, 6.012], [9.241, 5.176, 5.773], [2.96, 10.244, 9.113], [9.165, 5.197, 11.562], [7.383, 7.207, 11.347], [9.753, 3.099, 7.484], [7.54, 5.615, 11.863], [5.626, 4.54, 5.253], [3.855, 8.33, 7.567], [4.02, 8.399, 5.937], [4.667, 7.1, 5.201], [5.421, 1.825, 5.513], [1.115, 1.322, 7.693], [5.219, 0.103, 10.395], [2.792, 3.655, 7.528], [5.012, 0.698, 7.863], [2.661, 8.774, 8.589], [3.067, 4.83, 5.133], [4.738, 5.107, 12.072], [8.626, 5.834, 8.828], [4.91, 8.881, 18.225], [5.857, 0.014, 20.199], [2.28, 2.07, 23.866], [6.092, 5.852, 16.327], [3.98, 9.922, 19.701], [7.015, 7.366, 19.339], [7.529, 8.467, 23.439], [2.278, 5.881, 22.344], [0.529, 8.468, 23.442], [0.53, 3.217, 23.441], [7.53, 6.994, 22.051], [0.317, 0.482, 18.244], [0.528, 9.719, 21.857], [7.946, 9.251, 17.851], [0.53, 1.746, 22.051], [5.78, 7.322, 23.865], [0.53, 4.469, 21.858], [4.278, 3.08, 15.893], [9.277, 9.761, 23.812], [0.641, 5.866, 18.146], [8.187, 5.77, 17.661], [5.65, 6.848, 13.91], [9.278, 2.07, 23.865], [8.437, 1.03, 16.982], [4.03, 8.467, 23.442], [7.528, 1.745, 22.051], [4.208, 9.926, 16.567], [5.778, 5.881, 22.343], [0.112, 3.02, 18.63], [2.176, 0.535, 20.232], [3.558, 4.785, 15.044], [5.656, 5.311, 20.163], [2.279, 7.321, 23.867], [9.442, 8.357, 20.067], [5.778, 0.632, 22.341], [9.279, 7.32, 23.866], [9.131, 0.425, 20.18], [3.732, 6.058, 17.718], [4.027, 4.467, 21.86], [9.458, 9.507, 16.443], [7.528, 9.718, 21.855], [4.266, 6.673, 15.577], [4.027, 9.717, 21.858], [2.474, 3.368, 19.592], [2.276, 9.762, 23.815], [2.278, 0.632, 22.342], [0.529, 6.995, 22.052], [9.279, 0.632, 22.34], [5.779, 2.071, 23.866], [5.778, 4.513, 23.817], [8.238, 5.142, 14.844], [9.343, 5.59, 20.204], [7.529, 3.217, 23.442], [4.029, 1.745, 22.052], [2.401, 5.91, 20.069], [4.029, 6.994, 22.055], [7.527, 4.468, 21.858], [2.276, 4.512, 23.818], [9.094, 1.792, 18.675], [9.279, 5.882, 22.342], [7.542, 4.928, 19.682], [0.172, 8.442, 17.754], [5.481, 8.55, 15.784], [7.206, 1.784, 15.556], [3.931, 4.71, 19.314], [9.278, 4.51, 23.815], [2.293, 8.599, 19.524], [7.599, 9.174, 19.869], [5.779, 9.763, 23.814], [0.474, 9.608, 19.687], [2.1, 7.161, 18.147], [4.029, 3.217, 23.442], [2.084, 5.364, 13.752], [0.231, 0.434, 15.561], [2.789, 10.327, 15.072], [8.156, 7.939, 15.621], [1.887, 1.799, 18.564], [4.297, 7.057, 12.488], [6.091, 4.91, 13.451], [7.759, 3.057, 19.4], [5.892, 9.957, 12.859], [9.577, 0.915, 13.933], [8.052, 7.951, 12.668], [5.327, 1.089, 16.011], [9.367, 7.065, 14.176], [2.998, 7.136, 14.009], [6.694, 7.72, 17.384], [7.997, 0.029, 14.674], [0.226, 5.048, 14.42], [4.494, 3.519, 17.732], [7.412, 3.462, 16.725], [1.92, 8.611, 14.61], [6.778, 8.772, 14.205], [1.018, 7.751, 11.155], [2.349, 2.222, 15.947], [9.553, 6.934, 18.65], [3.463, 0.543, 18.058], [0.753, 4.588, 19.716], [9.289, 3.928, 12.546]]}, "structure_after_r2SCAN": {"cell_angstrom": [10.5, 10.5, 29.0], "elements": "O O O O O Si O Si O O O O Si O Si O Si O Si O O O O Si O Si Si Si O Si O O O Si O Si Si O Si Si O O Si O O Si O Si O O O O O O O Si Si O O O O Si O O O O O O Si O O Si O O O O Hf O Hf Hf Hf Hf O O O O O O O Hf O O O O O O Hf O Hf Hf O O O O O O Hf O O O O Hf O Hf O O O Hf O Hf O O O O Hf O O O O O Hf Hf Hf O O Hf Hf O O Hf O Hf Hf Hf Mg O O O Sc Mg Mg O O Mg O O Sc O Sc O O O O Mg Sc Sc O Mg O Sc O", "tags": "111010001010100110011111111010010001111111010010001100111010000001000010112111222221212221211121221211112122112121212222221122122212111112112112111111111111111111111111111", "positions_angstrom": [[3.617, 2.147, 9.58], [2.452, 7.825, 9.842], [0.06, 8.444, 14.842], [7.817, 4.798, 7.899], [9.111, 2.699, 14.642], [1.522, 1.25, 6.148], [5.402, 3.393, 7.642], [4.64, 0.647, 6.279], [2.434, 6.049, 11.712], [2.52, 8.545, 5.328], [3.924, 4.824, 9.629], [1.077, 5.396, 6.629], [4.234, 0.681, 9.251], [9.558, 6.74, 7.86], [8.636, 4.002, 6.742], [7.743, 10.137, 10.749], [1.133, 0.318, 12.226], [3.071, 0.876, 6.034], [10.462, 2.067, 8.501], [1.527, 9.292, 12.525], [5.988, 8.095, 11.102], [7.872, 6.981, 9.76], [1.94, 0.977, 11.046], [7.524, 5.092, 16.36], [9.511, 1.019, 9.327], [1.711, 1.084, 15.059], [6.233, 9.791, 11.294], [1.106, 8.886, 6.045], [5.98, 3.319, 14.564], [4.436, 5.568, 5.647], [0.708, 10.421, 5.585], [0.872, 2.877, 9.616], [4.964, 9.688, 5.645], [10.241, 6.297, 6.44], [1.336, 2.779, 5.542], [9.484, 4.174, 14.173], [3.443, 4.882, 11.174], [9.985, 0.506, 11.947], [2.22, 2.413, 10.386], [9.335, 10.368, 10.501], [2.909, 8.226, 16.358], [9.383, 4.936, 9.978], [2.011, 4.146, 6.175], [10.205, 9.044, 10.324], [1.316, 8.785, 7.672], [4.153, 4.334, 8.126], [2.605, 3.512, 11.509], [5.995, 3.208, 6.118], [0.04, 7.7, 5.662], [4.352, 5.691, 7.268], [10.108, 6.471, 12.045], [1.276, 1.38, 13.475], [7.597, 3.036, 6.012], [9.241, 5.176, 5.773], [2.959, 10.248, 9.091], [9.18, 5.24, 11.555], [7.4, 7.249, 11.324], [9.753, 3.099, 7.484], [7.564, 5.665, 11.856], [5.626, 4.54, 5.253], [3.855, 8.33, 7.567], [4.02, 8.399, 5.937], [4.667, 7.1, 5.201], [5.421, 1.825, 5.513], [1.115, 1.322, 7.693], [5.214, 0.126, 10.384], [2.792, 3.655, 7.528], [5.012, 0.698, 7.863], [2.661, 8.774, 8.589], [3.067, 4.83, 5.133], [4.746, 5.132, 12.059], [8.626, 5.834, 8.828], [4.924, 8.999, 18.179], [5.908, 0.208, 20.097], [2.339, 2.282, 23.782], [6.132, 5.917, 16.26], [4.031, 10.113, 19.621], [7.041, 7.54, 19.313], [7.589, 8.679, 23.355], [2.337, 6.093, 22.259], [0.589, 8.68, 23.357], [0.589, 3.429, 23.357], [7.589, 7.206, 21.967], [0.403, 0.676, 18.166], [0.588, 9.931, 21.772], [7.977, 9.331, 17.769], [0.589, 1.958, 21.967], [5.84, 7.534, 23.781], [0.589, 4.681, 21.774], [4.324, 3.146, 15.837], [9.337, 9.973, 23.728], [0.692, 6.049, 18.063], [8.21, 5.903, 17.612], [5.678, 6.924, 13.85], [9.338, 2.282, 23.78], [8.495, 1.1, 16.923], [4.089, 8.679, 23.358], [7.588, 1.956, 21.966], [4.234, 10.018, 16.506], [5.838, 6.093, 22.259], [0.19, 3.212, 18.508], [2.239, 0.741, 20.146], [3.617, 4.858, 14.99], [5.71, 5.457, 20.059], [2.338, 7.532, 23.783], [9.491, 8.557, 19.994], [5.838, 0.844, 22.256], [9.338, 7.532, 23.782], [9.19, 0.63, 20.079], [3.781, 6.192, 17.639], [4.086, 4.679, 21.776], [9.481, 9.607, 16.378], [7.588, 9.93, 21.771], [4.293, 6.756, 15.546], [4.087, 9.929, 21.774], [2.509, 3.545, 19.553], [2.336, 9.974, 23.731], [2.338, 0.844, 22.257], [0.589, 7.207, 21.968], [9.339, 0.844, 22.256], [5.838, 2.283, 23.782], [5.838, 4.725, 23.733], [8.29, 5.222, 14.816], [9.407, 5.783, 20.122], [7.588, 3.428, 23.357], [4.089, 1.957, 21.968], [2.461, 6.098, 19.973], [4.088, 7.205, 21.971], [7.586, 4.68, 21.774], [2.336, 4.724, 23.734], [9.178, 1.976, 18.559], [9.339, 6.093, 22.258], [7.609, 5.074, 19.638], [0.221, 8.62, 17.699], [5.506, 8.618, 15.744], [7.252, 1.858, 15.52], [3.979, 4.86, 19.25], [9.338, 4.722, 23.73], [2.338, 8.792, 19.465], [7.65, 9.355, 19.796], [5.839, 9.974, 23.73], [0.528, 9.809, 19.614], [2.162, 7.326, 18.115], [4.089, 3.428, 23.358], [2.116, 5.434, 13.753], [0.271, 0.513, 15.498], [2.829, 10.419, 14.993], [8.182, 8.018, 15.557], [1.961, 1.993, 18.474], [4.311, 7.1, 12.448], [6.109, 4.984, 13.442], [7.867, 3.219, 19.354], [5.911, 10.012, 12.826], [9.602, 0.993, 13.883], [8.074, 8.019, 12.618], [5.364, 1.172, 15.956], [9.394, 7.138, 14.15], [3.019, 7.206, 13.972], [6.71, 7.81, 17.362], [8.02, 0.114, 14.612], [0.273, 5.107, 14.401], [4.492, 3.63, 17.664], [7.516, 3.541, 16.702], [1.952, 8.69, 14.57], [6.8, 8.826, 14.173], [1.03, 7.774, 11.159], [2.376, 2.325, 15.846], [9.599, 7.111, 18.588], [3.508, 0.689, 17.954], [0.792, 4.764, 19.634], [9.328, 3.98, 12.536]]}, "run_times": ["melt and quench of 2 cells with the learned potential PET-MAD, 64 runs (171 atoms): 2,186 to 6,576 s each on 4 vCPUs (AMD EPYC, Intel Xeon).", "r²SCAN relaxation, 127 runs (171 atoms): 106 to 808 s each on 16 vCPUs (AMD EPYC, Intel Xeon).", "HSE06 single point, 4 runs (171 atoms): 643 to 748 s each on 16 vCPUs (AMD EPYC)."]}